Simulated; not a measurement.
{"series": "A free film of a compound in the phase tetragonal (P4₂/nmc) with (101) faces, 6 layers of cations thick, at its crystal's own lattice, bare, doped with 1 × (2 Lu for the host's cation and 1 O vacancy) in the cell", "what_changes": "the compound", "about": "These values are gathered from the members' own records, and the series may have further members that aren't given here. A pair of members is compared in the methods that have both. The methods disagree on it if two put it in opposite orders, each by more than any stated margin, and it's otherwise too close to tell if one is within that margin. Signs are counted likewise. A percentage is null where the mean size is within the margin. Agreement between methods doesn't show that they're right.", "quantities": [{"quantity": "the segregation energy from the second to the top layer, in eV for each atom of the first-named dopant", "methods_and_checks": ["Single points, in VASP unless another code is named, on r²SCAN+rVV10 structures that the learned potential PET-MAD searched, at 0 K with static nuclei. One-shot HSE06 is HSE06's energy and levels on r²SCAN+rVV10's orbitals, without self-consistency. Each member is in the lowest form that was found to keep its phase and its dopants' depth, and their sites in those needn't be alike. r²SCAN+rVV10's segregation energies, against 4 estimated from annealed surfaces (Y in ZrO2 and Al2O3, Ca in MgO and Mg in Al2O3): 143% off on average (our mark is 50%), and 3 are too large in size; 4 of 4 have the right sign. This missed our marks. Their trends across dopants, and the solution energies, are unchecked. A search with twice the effort, from another seed, found a lower form, by over 0.05 eV a cell, in 3 of 35 of the dopants' depths that keep their phase. The largest gain was 1.05 eV a cell, or 70% of their mean solution energy."], "members": [{"member": "HfO2", "note": "The film leaves its phase with the dopants in the middle, so no value here counts from that. The undoped film may have such a lower form too, whether or not its own record has found one, so this doesn't show that the dopants cause it.", "r²SCAN+rVV10": -0.024, "r²SCAN": -0.014, "PBEsol": 0.032, "LDA": 0.058, "one-shot HSE06": -0.009}, {"member": "ZrO2", "note": "Its record lists doubts.", "r²SCAN+rVV10": 0.05, "r²SCAN": 0.058, "PBEsol": 0.08, "LDA": 0.089, "one-shot HSE06": 0.047}, {"member": "Hf0.5Zr0.5O2", "note": "Its record lists doubts. With the dopants in the middle, a lower form only narrowly fails our mark for keeping the phase, so no value here counts from there. With the dopants in the middle, the bonds of a face's layer change by 0.37 Å, though the film passes our mark, so the values that count from it include that rearrangement.", "r²SCAN+rVV10": 0.07, "r²SCAN": 0.082, "PBEsol": 0.102, "LDA": 0.125, "one-shot HSE06": 0.07}], "agreement": {"margin": 0.03, "all methods": {"on_each_member's_sign": {"agree": 2, "disagree": 0, "too_close_to_tell": 1}, "on_each_pair's_order": {"agree": 2, "disagree": 0, "too_close_to_tell": 1}}, "r²SCAN against r²SCAN+rVV10": {"on_each_member's_sign": {"agree": 2, "disagree": 0, "too_close_to_tell": 1}, "on_each_pair's_order": {"agree": 2, "disagree": 0, "too_close_to_tell": 1}, "mean_difference": 0.01, "mean_absolute_difference_as_percent_of_the_mean_size": 20.8, "mean_absolute_difference_in_changes_between_members_as_percent_of_their_mean_size": 4.3}, "PBEsol against r²SCAN+rVV10": {"on_each_member's_sign": {"agree": 2, "disagree": 0, "too_close_to_tell": 1}, "on_each_pair's_order": {"agree": 2, "disagree": 0, "too_close_to_tell": 1}, "mean_difference": 0.0393, "mean_absolute_difference_as_percent_of_the_mean_size": 81.9, "mean_absolute_difference_in_changes_between_members_as_percent_of_their_mean_size": 27.7}, "LDA against r²SCAN+rVV10": {"on_each_member's_sign": {"agree": 2, "disagree": 0, "too_close_to_tell": 1}, "on_each_pair's_order": {"agree": 2, "disagree": 0, "too_close_to_tell": 1}, "mean_difference": 0.0587, "mean_absolute_difference_as_percent_of_the_mean_size": 122.2, "mean_absolute_difference_in_changes_between_members_as_percent_of_their_mean_size": 45.7}, "one-shot HSE06 against r²SCAN+rVV10": {"on_each_member's_sign": {"agree": 2, "disagree": 0, "too_close_to_tell": 1}, "on_each_pair's_order": {"agree": 2, "disagree": 0, "too_close_to_tell": 1}, "mean_difference": 0.004, "mean_absolute_difference_as_percent_of_the_mean_size": 12.5, "mean_absolute_difference_in_changes_between_members_as_percent_of_their_mean_size": 19.1}}}, {"quantity": "the solution energy in the top layer, against the dopants' and the host's own compounds, in eV for each atom of the first-named dopant", "methods_and_checks": ["Single points, in VASP unless another code is named, on r²SCAN+rVV10 structures that the learned potential PET-MAD searched, at 0 K with static nuclei. One-shot HSE06 is HSE06's energy and levels on r²SCAN+rVV10's orbitals, without self-consistency. Each member is in the lowest form that was found to keep its phase and its dopants' depth, and their sites in those needn't be alike. r²SCAN+rVV10's segregation energies, against 4 estimated from annealed surfaces (Y in ZrO2 and Al2O3, Ca in MgO and Mg in Al2O3): 143% off on average (our mark is 50%), and 3 are too large in size; 4 of 4 have the right sign. This missed our marks. Their trends across dopants, and the solution energies, are unchecked. A search with twice the effort, from another seed, found a lower form, by over 0.05 eV a cell, in 3 of 35 of the dopants' depths that keep their phase. The largest gain was 1.05 eV a cell, or 70% of their mean solution energy."], "members": [{"member": "HfO2", "note": "The film leaves its phase with the dopants in the middle, so no value here counts from that. The undoped film may have such a lower form too, whether or not its own record has found one, so this doesn't show that the dopants cause it.", "r²SCAN+rVV10": -0.593, "r²SCAN": -0.615, "PBEsol": -0.562, "LDA": -0.531, "one-shot HSE06": -0.665}, {"member": "ZrO2", "note": "Its record lists doubts.", "r²SCAN+rVV10": -0.365, "r²SCAN": -0.383, "PBEsol": -0.387, "LDA": -0.35, "one-shot HSE06": -0.466}, {"member": "Hf0.5Zr0.5O2", "note": "Its record lists doubts. With the dopants in the middle, a lower form only narrowly fails our mark for keeping the phase, so no value here counts from there. With the dopants in the middle, the bonds of a face's layer change by 0.37 Å, though the film passes our mark, so the values that count from it include that rearrangement.", "r²SCAN+rVV10": -0.513, "r²SCAN": -0.525, "PBEsol": -0.499, "LDA": -0.474, "one-shot HSE06": -0.583}], "agreement": {"margin": 0.03, "all methods": {"on_each_member's_sign": {"agree": 3, "disagree": 0}, "on_each_pair's_order": {"agree": 3, "disagree": 0}}, "r²SCAN against r²SCAN+rVV10": {"on_each_member's_sign": {"agree": 3, "disagree": 0}, "on_each_pair's_order": {"agree": 3, "disagree": 0}, "mean_difference": -0.0173, "mean_absolute_difference_as_percent_of_the_mean_size": 3.5, "mean_absolute_difference_in_changes_between_members_as_percent_of_their_mean_size": 4.4}, "PBEsol against r²SCAN+rVV10": {"on_each_member's_sign": {"agree": 3, "disagree": 0}, "on_each_pair's_order": {"agree": 3, "disagree": 0}, "mean_difference": 0.00767, "mean_absolute_difference_as_percent_of_the_mean_size": 4.6, "mean_absolute_difference_in_changes_between_members_as_percent_of_their_mean_size": 23.2}, "LDA against r²SCAN+rVV10": {"on_each_member's_sign": {"agree": 3, "disagree": 0}, "on_each_pair's_order": {"agree": 3, "disagree": 0}, "mean_difference": 0.0387, "mean_absolute_difference_as_percent_of_the_mean_size": 7.9, "mean_absolute_difference_in_changes_between_members_as_percent_of_their_mean_size": 20.6}, "one-shot HSE06 against r²SCAN+rVV10": {"on_each_member's_sign": {"agree": 3, "disagree": 0}, "on_each_pair's_order": {"agree": 3, "disagree": 0}, "mean_difference": -0.081, "mean_absolute_difference_as_percent_of_the_mean_size": 16.5, "mean_absolute_difference_in_changes_between_members_as_percent_of_their_mean_size": 13.6}}}, {"quantity": "the change in the top's vacuum level over the bottom's, with the dopants in the top layer, in eV", "methods_and_checks": ["Single points, in VASP unless another code is named, on r²SCAN+rVV10 structures that the learned potential PET-MAD searched, at 0 K with static nuclei. One-shot HSE06 is HSE06's energy and levels on r²SCAN+rVV10's orbitals, without self-consistency. Each member is in the lowest form that was found to keep its phase and its dopants' depth, and their sites in those needn't be alike. It hasn't been checked against measurements. A search with twice the effort, from another seed, found a lower form, by over 0.05 eV a cell, in 3 of 35 of the dopants' depths that keep their phase. The largest gain was 1.05 eV a cell, or 70% of their mean solution energy. A doped film often has several nearly tied forms, and which is lowest can change the vacuum's step by 1 eV, or as much as its whole size."], "members": [{"member": "HfO2", "note": "The film leaves its phase with the dopants in the middle, so no value here counts from that. The undoped film may have such a lower form too, whether or not its own record has found one, so this doesn't show that the dopants cause it.", "r²SCAN+rVV10": -0.23, "r²SCAN": -0.23, "PBEsol": -0.26, "LDA": -0.26}, {"member": "ZrO2", "note": "Its record lists doubts.", "r²SCAN+rVV10": -0.3, "r²SCAN": -0.3, "PBEsol": -0.33, "LDA": -0.32}, {"member": "Hf0.5Zr0.5O2", "note": "Its record lists doubts. With the dopants in the middle, a lower form only narrowly fails our mark for keeping the phase, so no value here counts from there. With the dopants in the middle, the bonds of a face's layer change by 0.37 Å, though the film passes our mark, so the values that count from it include that rearrangement.", "r²SCAN+rVV10": -0.3, "r²SCAN": -0.3, "PBEsol": -0.33, "LDA": -0.33}], "agreement": {"margin": 0.05, "all methods": {"on_each_member's_sign": {"agree": 3, "disagree": 0}, "on_each_pair's_order": {"agree": 2, "disagree": 0, "too_close_to_tell": 1}}, "r²SCAN against r²SCAN+rVV10": {"on_each_member's_sign": {"agree": 3, "disagree": 0}, "on_each_pair's_order": {"agree": 2, "disagree": 0, "too_close_to_tell": 1}, "mean_difference": 0.0, "mean_absolute_difference_as_percent_of_the_mean_size": 0.0, "mean_absolute_difference_in_changes_between_members_as_percent_of_their_mean_size": null}, "PBEsol against r²SCAN+rVV10": {"on_each_member's_sign": {"agree": 3, "disagree": 0}, "on_each_pair's_order": {"agree": 2, "disagree": 0, "too_close_to_tell": 1}, "mean_difference": -0.03, "mean_absolute_difference_as_percent_of_the_mean_size": 10.8, "mean_absolute_difference_in_changes_between_members_as_percent_of_their_mean_size": null}, "LDA against r²SCAN+rVV10": {"on_each_member's_sign": {"agree": 3, "disagree": 0}, "on_each_pair's_order": {"agree": 2, "disagree": 0, "too_close_to_tell": 1}, "mean_difference": -0.0267, "mean_absolute_difference_as_percent_of_the_mean_size": 9.6, "mean_absolute_difference_in_changes_between_members_as_percent_of_their_mean_size": null}}}]}